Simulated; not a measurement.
{"formula": "Ba5Bi2", "space_group": "C2/c", "property": "refractive index and optical absorption", "method": {"name": "r²SCAN+rVV10 by independent particles, moved to HSE06's gap, without excitons, local fields, phonons or spin–orbit coupling", "program": "dft", "known_error": "We have no test on magnets, and in our tests on 54 other crystals with direct gaps over 1.2 eV, it missed the refractive index measured below the gap by 3% on average."}, "notes": ["In a magnet one shift for all transitions is crude, and those within an ion's own shell, which colour many such crystals, are missing. Its magnetic order, with its orbitals, has less symmetry than the given structure, and so adds to any difference between polarisations. Domains, or warmth, would average that part out. If p, d or f levels of Bi form a band edge, spin–orbit coupling mixes them, which can brighten a weak or forbidden transition, though not one that parity forbids.", "The onsets share the error of HSE06's gap. We have no test on such magnets, and in our tests on 44 magnetic insulators of 3d metals HSE06 missed the measured gap by 0.7 eV on average.", "Coordinates of k are in the reciprocal axes of the conventional cell.", "The remaining notes are on the crystal's structure and ground state.", "Without spin–orbit coupling, the gap in r²SCAN+rVV10 of a compound of Pb, Bi or Po can be far wider than the real one, as it is in PbTe and Bi₂Te₃.", "r²SCAN+rVV10 can choose the wrong magnetic order, or give one to a crystal that really has none."], "caution": "The crystal's structure or ground state is in some doubt; see the notes after the results.", "values": {"refractive_index_at_long_wavelengths": 4.83, "electronic_permittivity": 23.3, "refractive_index_at_589_nm": 3.2, "refractive_index_at_589_nm_by_polarisation": {"at 24° from c": 3.01, "along b": 3.09, "at 16° from a": 3.48}, "birefringence_at_long_wavelengths": 0.279, "birefringence_at_589_nm": 0.461, "abbe_number": null, "onset_of_direct_absorption_at_1_per_μm_eV": 0.19, "onset_above_band_gap_eV": 0.03, "onset_of_direct_absorption_at_10_per_μm_eV": 0.58, "direct_absorption_at_589_nm_per_μm": 32, "efficiency_of_an_ideal_solar_cell_0.5_μm_thick_by_direct_absorption_percent": 0.6}, "structure": {"cell": {"a": 18.917, "b": 7.81, "c": 9.388, "beta": 97.6}, "sites": [["Ba", "4e", 0, 0.1076, 0.25], ["Ba", "8f", 0.0887, 0.385, 0.925], ["Ba", "8f", 0.2222, 0.0838, 0.3194], ["Bi", "8f", 0.1067, 0.1863, 0.5861]], "relaxed_in": "r²SCAN+rVV10", "starting_structure": "a calculated one from the Alexandria database"}, "ground_state": {"method": "r²SCAN+rVV10", "program": "dft", "energy_above_hull_meV_per_atom": 27, "magnetic_order": "ferrimagnetic", "kind_of_order_is_decided_in_this_method": false}, "notes_on_the_results": {"notes": ["Every transition is moved up by 0.01 eV, which makes the least direct gap 0.18 eV, as in HSE06. The band gap in HSE06 is 0.15 eV, and without phonons nothing is absorbed between the two.", "The transition across r²SCAN+rVV10's least direct gap, at a point near k = (0.22, 0, −0.44), is weak: its Kane energy 2|p|²/m is 0.05 eV, as a mean over polarisations. The first transition at that point whose mean Kane energy is 1 eV or more lies 1.81 eV higher.", "The polarisations' onsets lie close together: their spread, from where one reaches 1 per μm to where all do, is 0.02 eV.", "Up to 7 eV, the mean ε₂, smoothed by 0.1 eV, has peaks of 15 at 0.6 eV and 10 at 2.7 eV.", "Light of 589 nm lies above the direct gap, so the index there is the real part of a complex one, which we haven't tested and which can change fast with the wavelength. The mean index doesn't rise from 656 nm to 486, where it is 3.12 and 2.80, so it has no Abbe number.", "Sunlight (AM1.5G) offers 69.0 mA/cm² above the band gap of 0.15 eV, of which a film 500 nm thick on a mirror, with no reflection at its front, absorbs 68.9. With only the radiative loss of a perfect absorber with that gap, a film's efficiency would be 0.6%.", "The remaining notes are on the crystal's structure and ground state.", "The magnetic order is undecided, since a rougher run with opposed spins, which are slight within the atomic spheres, ended near or below parallel spins and wasn't followed up.", "In its magnetic order, a distortion shifts atoms by up to 0.04 Å, which is averaged out in the structure that is given."]}, "run_times": {"this_property": ["HSE06 single point with band energies, 4 runs (14 atoms, 15 k-points, spin-polarised): from 92 s (bands at 11 k-points) to 1.9 min (bands at 17 k-points) on 32 vCPUs (AMD EPYC), summing to 6.9 min.", "r²SCAN+rVV10 single point with independent-particle optics (14 atoms, 160 k-points, 80-point k-mesh for the optics, 241 bands, k·p interpolation between the k-points, spin-polarised): 5.9 min on 16 vCPUs (AMD EPYC).", "r²SCAN+rVV10 single point with independent-particle optics (14 atoms, 160 k-points, 1 k-point for the optics, 71 empty bands, spin-polarised): 6.3 min on 16 vCPUs (AMD EPYC).", "Together these used 7.0 vCPU-hours."]}}